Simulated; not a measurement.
{"formula": "Ag3Au6Zn", "space_group": "P2_1/m", "property": "Mössbauer parameters", "of": {"nucleus": "197Au"}, "method": {"name": "r²SCAN", "program": "dft", "known_error": "Those of linear gold(I) were 11 to 38% too small, and those of square-planar gold(III) up to 1.9 mm/s off, most of all where the measured one is near zero."}, "notes": ["Spin–orbit coupling is left out, which can move the gradients at and beside Au. In our tests it moved some heavy elements' by next to nothing, and Bi's in Bi₂Se₃ by over half.", "Where the asymmetry is near 1, the signs and Vzz's axis say little."], "caution": "Some of these results are doubtful; see the notes after them.", "structure": {"cell": {"a": 9.161, "b": 4.104, "c": 9.1, "beta": 90.99}, "sites": [["Ag", "2e", 0.0113, 0.25, 0.2508], ["Ag", "2e", 0.4018, 0.25, 0.0518], ["Ag", "2e", 0.7921, 0.25, 0.8469], ["Au", "2e", 0.0986, 0.25, 0.9507], ["Au", "2e", 0.1923, 0.25, 0.6526], ["Au", "2e", 0.3199, 0.25, 0.3667], ["Au", "2e", 0.4936, 0.25, 0.7344], ["Au", "2e", 0.7004, 0.25, 0.1505], ["Au", "2e", 0.8927, 0.25, 0.5492], ["Zn", "2e", 0.6121, 0.25, 0.4427]], "relaxed_in": "r²SCAN", "starting_structure": "a calculated one from the Alexandria database"}, "values": {"sites": {"Au1": {"isomer_shift_mm_per_s": null, "quadrupole_splitting_mm_per_s": 0.54, "Vzz_1e21_V_per_m2": 4.66, "asymmetry": 0.76, "Vzz_axis": "at 61° to its shortest bond (to Ag)"}, "Au2": {"isomer_shift_mm_per_s": null, "quadrupole_splitting_mm_per_s": -0.64, "Vzz_1e21_V_per_m2": -5.71, "asymmetry": 0.6, "Vzz_axis": "at 49° to its shortest bond (to Au)"}, "Au3": {"isomer_shift_mm_per_s": null, "quadrupole_splitting_mm_per_s": 1.15, "Vzz_1e21_V_per_m2": 10.4, "asymmetry": 0.54, "Vzz_axis": "at 38° to its shortest bond (to Zn)"}, "Au4": {"isomer_shift_mm_per_s": null, "quadrupole_splitting_mm_per_s": 1.09, "Vzz_1e21_V_per_m2": 9.91, "asymmetry": 0.48, "Vzz_axis": "at 51° to its shortest bond (to Zn)"}, "Au5": {"isomer_shift_mm_per_s": null, "quadrupole_splitting_mm_per_s": -0.51, "Vzz_1e21_V_per_m2": -4.52, "asymmetry": 0.67, "Vzz_axis": "along b"}, "Au6": {"isomer_shift_mm_per_s": null, "quadrupole_splitting_mm_per_s": 0.3, "Vzz_1e21_V_per_m2": 2.55, "asymmetry": 0.9, "Vzz_axis": "towards a neighbouring Ag"}}}, "ground_state": {"method": "r²SCAN", "program": "dft", "energy_above_hull_meV_per_atom": 7, "magnetic_order": "none"}, "notes_on_the_results": {"notes": ["The parameters are for atoms at rest. Velocities are for the γ ray of 77.3 keV. The splitting has the sign of eQVzz, for the ground level's tabulated quadrupole moment Q of +547 mb (Stone, IAEA, INDC(NDS)-0833, 2021). A site's number counts its element's sites in the structure's order.", "At Au1 the isomer shift comes out as +0.42 mm/s.", "At Au1, a coarser mesh of k-points changes the quadrupole splitting by 0.05 mm/s.", "At Au2 the isomer shift comes out as +0.17 mm/s.", "At Au2, a coarser mesh of k-points changes the quadrupole splitting by 0.03 mm/s.", "At Au3 the isomer shift comes out as +0.89 mm/s.", "At Au4 the isomer shift comes out as +0.77 mm/s.", "At Au5 the isomer shift comes out as +0.50 mm/s.", "At Au6 the isomer shift comes out as +0.33 mm/s.", "At Au6, a coarser mesh of k-points changes the quadrupole splitting by 0.04 mm/s.", "By Löwdin's projections in the DFT code, Au2's d orbitals hold 9.79 electrons, and dxy + dx²−y² − (dxz + dyz)/2 − dz² is +0.01, with z along the axis of Vzz; Au3's d orbitals hold 9.78 electrons, and dxy + dx²−y² − (dxz + dyz)/2 − dz² is −0.01, with z along the axis of Vzz; Au4's d orbitals hold 9.78 electrons, and dxy + dx²−y² − (dxz + dyz)/2 − dz² is −0.01, with z along the axis of Vzz. These counts move charge from anions to cations, so they compare only between sites with like neighbours, and to about 0.03 electron. A positive imbalance makes Vzz more positive, but uneven p orbitals, which aren't counted, often outweigh it.", "The isomer shift is against a source in Pt, from the density at the nucleus by a straight line that is fitted to the measured shifts of 12 sites. It misses those by nearly a fifth of their range, so the shift isn't given as a value."]}, "run_times": {"this_property": ["r²SCAN single point with electric field gradients (20 atoms, 550 k-points): 46 s on 16 vCPUs (Intel Xeon).", "r²SCAN single point with electric field gradients on a coarser k-mesh as a check (20 atoms, 256 k-points): 58 s on 16 vCPUs (Intel Xeon).", "r²SCAN single point (20 atoms, 256 k-points): 57 s on 16 vCPUs (Intel Xeon).", "Together these used 43 vCPU-minutes."]}}